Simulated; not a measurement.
{"step": "Mo((CH3)3CN)2(N(CH3)2)2* → Mo(CH3C(CH2)(CH3)N)((CH3)3CN)(N(CH3)2)2* + H*", "covered_by": "CO*, 8 in the cell, or 4.6 a nm²", "face": "Mo(110)", "about": "Part of a network of reactions for the thermal atomic layer deposition of Mo on itself. The slab was cut from the crystal at rev-vdW-DF2's lattice (a = 3.149 Å), and is 6.7 Å thick, with its lowest 50% of atoms held. In rev-vdW-DF2's tests of this slab with Cl, CO and an adatom, a finer k-mesh than the energies' moved an energy of adsorption by up to 0.03 eV (1.5%), a wider cell (where the site was the same) by 0.02 eV (0.8%), and more held layers by 0.02 eV (0.9%), where the percentages are of those energies' mean size. ", "method": "Plane-wave PAW DFT in our DFT code. rev-vdW-DF2 made the structures and vibrations, from starts that learned potentials proposed, and r²SCAN+rVV10, optB88-vdW and RPBE are single points on those structures. optB88-vdW is close kin to rev-vdW-DF2, so their agreement shows little. RPBE has no dispersion, so it binds large fragments too weakly, to the slab and to each other. A star marks what is adsorbed. Energies are electronic, with no zero-point energy unless they say so. PET-MAD ran with D3 dispersion. The slab is Mo100, with its lowest 50 atoms held, in a cell of 1.75 nm² by 25 Å, with a dipole correction. Its k-mesh is 2×2 shifted for structures and 3×3 for energies, which are extrapolated from a Gaussian smearing of 0.2 eV. Each energy had a search for lower electronic states. rev-vdW-DF2's also tested for a magnet, and the other methods have spin only where it found one. In a bond or a structure the slab's atoms are marked (s) and the layer's (l), and z is from the slab's highest atom under the layer alone. Atoms count as bonded within 1.22 times the sum of their covalent radii plus 0.1 Å, and hollows of different stacking aren't told apart. Wavenumbers are with the slab held still, so by the reduced mass the stretch of a bond to one of its atoms is too low, by up to about half where that atom is much the lighter. The layer is held still too, so the stretch of a heavy atom's bond to one of its light atoms can be several times too low. The layer's copies are spectators, and whatever the equation names is added to them. Every structure has that same count, which stay whole on the slab but are arranged anew, and its energy is taken against the layer alone, as its own search arranged it, which needn't be the lowest way. What is added can squeeze the spectators into the rest of a small cell, which can cost more than on a wide face at this coverage. Only a metal atom that is added, bare or in a complex, may bond to spectators, and not if one of its ligands is their like. Any other bond to one counts as another species, and so as another step. Whether such a layer would form, or last at a process's temperature, isn't tested here. Each reactant and product is at its lowest found, in a cell of its own with the whole layer. But Mo((CH3)3CN)2(N(CH3)2)2* was sought by landing the free molecule, so a lower form may lie behind a barrier. A path may pass through such a form, and the values still count from the given one.", "the_layer_alone_in_rev-vdW-DF2": {"copies_by_their_bonds": {"C to 3 Mo; O to 1 Mo": 5, "C to 3 Mo; O to 2 Mo": 2, "C to 2 Mo": 1}}, "search": "The learned potential PET-MAD began 18 scans and 40 guesses with the bonds half made, tried tops in 64 further arrangements of the spectators, and refined the lowest. DFT tried 3 of its lowest paths, and a lower one may exist. Moves between sites, of the spectators too, are taken to be faster than the step.", "known_errors": ["Against 15 barriers of small molecules on Ru, Rh, Ir and NiAl, derived from measurements (three are those of functionals that match molecular beams, one of them RPBE), the mean absolute error was 0.41 eV (46% of the mean size) in rev-vdW-DF2, 0.50 (55%) in r²SCAN+rVV10, 0.35 (39%) in optB88-vdW and 0.16 (18%) in RPBE. On average rev-vdW-DF2 put the 7 from the gas 0.56 eV (77%) too low, the 5 splittings on the surface 0.29 eV (31%) too low and the 3 recombinations 0.28 eV (22%) too high. In rev-vdW-DF2, 29 differences between them of over 0.2 eV (0.87 on average) were 58% off, and 86% had the right sign. So rev-vdW-DF2 missed our pass mark (0.2 eV and 25%, with differences under 50% off and 85% right in sign). RPBE met it. Trends between faces are barely tested. No measured case had a halogen, a precursor or a large ligand, or was on Mo or a silicide.", "In all 26 whole reactions that were checked against tabulated enthalpies (of metal halides, carbonyls and RuO₄), all four methods put the way from the gaseous precursor to the film too far uphill, by a mean 1.6 to 1.9 eV a molecule (47% to 57% of the mean size). Their spread doesn't show this error, and how it's shared among the steps is unknown.", "That check is of clean faces. Among spectators only two values were checked, water's binding among O on Ru and CO's barrier to burning among O on Rh (with 0.44 of a layer, against the measured 0.5), and the mean absolute error was 0.18 eV (20% of the mean size) in rev-vdW-DF2, 0.33 (37%) in r²SCAN+rVV10, 0.18 (21%) in optB88-vdW and 0.27 (30%) in RPBE. These are too few for a pass.", "A lower arrangement may exist. A fragment that is no step's reactant has seldom had such a start.", "Of 161 random states and tops on covered faces, a search twice as long from another seed found one lower by over 0.1 eV for 29 (18%), by 1.12 eV at most, and only a higher one for 25. It found one for 1 of the 2 that had none.", "In 14 random cases with no spin in the narrower cells, VASP's r²SCAN+rVV10 gave the saddles' heights over their two ends within 0.008 eV of this program's on average (1.0% of their mean size), and 0.04 eV at worst."], "outcome": "The top is a saddle that was converged on DFT's forces, with a negative curvature along its mode. DFT relaxations from its two sides gave the structures before and after it. Those could stop at 0.05 eV/Å, so either may be a shelf and no true minimum.", "top_above_the_reactants_eV": {"covered": {"rev-vdW-DF2": 0.7, "r²SCAN+rVV10": 0.71, "optB88-vdW": 0.82, "RPBE": 0.93, "range": "0.23 eV, 29% of their mean size (0.12 eV without RPBE)"}, "clean": {"rev-vdW-DF2": 0.76, "r²SCAN+rVV10": 0.8, "optB88-vdW": 0.86, "RPBE": 0.95}}, "top_above_the_free_molecule_eV": {"covered": {"rev-vdW-DF2": -4.0, "r²SCAN+rVV10": -4.39, "optB88-vdW": -4.18, "RPBE": 0.78, "range": "5.17 eV, 155% of their mean size (0.39 eV without RPBE)", "signs": "differ, but only by RPBE's"}, "clean": {"rev-vdW-DF2": -3.92, "r²SCAN+rVV10": -4.48, "optB88-vdW": -3.82, "RPBE": 0.51}}, "rise_of_the_top_from_the_clean_face_eV": {"rev-vdW-DF2": -0.08, "r²SCAN+rVV10": 0.09, "optB88-vdW": -0.36, "RPBE": 0.27, "range": "0.63 eV, 315% of their mean size (0.45 eV without RPBE)", "signs": "differ"}, "rates": {"about": "By transition-state theory, at kT/h over the highest in free energy of the top and the two sides, with no tunnelling, diffusion or count of equivalent paths. Where two fragments meet, a constant is per site, and is to be multiplied by both coverages. The adsorbate's atoms vibrate harmonically on a rigid slab, with imaginary modes and those under 50 cm⁻¹ raised to that, which understates the entropy of what is loosely bound. They leave out the layer's own vibrations and the entropy of its arrangements. The products apart have no energy here, so no rise to them is counted.", "°C": [200, 300, 400], "forward": {"rev-vdW-DF2_zero_point_change_to_the_top_eV": -0.17, "rev-vdW-DF2_prefactor_over_the_top_at_300_°C_per_s": "3.8e+12", "log10_rate_constant_per_s": {"rev-vdW-DF2": [6.9, 7.9, 8.7], "r²SCAN+rVV10": [6.8, 7.8, 8.6], "optB88-vdW": [5.6, 6.9, 7.8], "RPBE": [4.5, 6.0, 7.0], "range": [2.4, 1.9, 1.7], "range_without_RPBE": [1.3, 1.0, 0.9]}}, "from_the_gas": {"about": "Of an ideal gas that is trapped at every collision, and then either leaves or takes this step, on 15 sites a nm². It assumes a free way to where the path begins, which may be a ready hole in the layer, so the real chance may be orders of magnitude lower.", "collisions_per_site_and_s_at_10_Pa": [4500.0, 4100.0, 3700.0], "log10_chance_per_collision_if_the_way_in_is_free": {"rev-vdW-DF2": [0.0, 0.0, 0.0], "r²SCAN+rVV10": [0.0, 0.0, 0.0], "optB88-vdW": [0.0, 0.0, 0.0], "RPBE": [-18.7, -17.5, -16.6], "range": [18.7, 17.5, 16.6], "range_without_RPBE": [0.0, 0.0, 0.0]}}}, "in_rev-vdW-DF2": {"apart": {"Mo((CH3)3CN)2(N(CH3)2)2*": "Mo to 4 Mo; N to 1 Mo (×4)"}, "along_the_path": {"before": {"eV_against_the_top_on_the_structures_mesh": -0.7, "parting_C21–H24_Å": 1.11, "bonded": "Mo to 4 Mo; N to 1 Mo (×4)"}, "top": {"eV_against_the_top_on_the_structures_mesh": 0.0, "parting_C21–H24_Å": 1.58, "bonded": "Mo to 4 Mo; N to 1 Mo (×4); C to 1 Mo; H to 2 Mo"}, "after": {"eV_against_the_top_on_the_structures_mesh": -0.43, "parting_C21–H24_Å": 2.33, "bonded": "Mo to 4 Mo; N to 1 Mo (×4); C to 1 Mo; H to 3 Mo"}}, "at_the_top": {"bonds_to_the_slab_Å": {"Mo1–Mo(s)": [2.67, 2.67, 2.78, 2.86], "N15–Mo(s)": [1.96], "C21–Mo(s)": [2.4], "H24–Mo(s)": [1.84, 2.08], "N29–Mo(s)": [1.97], "N34–Mo(s)": [2.2], "N43–Mo(s)": [2.21]}, "own_bonds_Å": {"C2–C6": 1.55, "C6–C7": 1.54, "C6–C11": 1.54, "Mo1–N15": 2.09, "C6–N15": 1.5, "C16–C20": 1.54, "C20–C21": 1.54, "C20–C25": 1.54, "Mo1–N29": 2.05, "C20–N29": 1.48, "Mo1–N34": 2.17, "C30–N34": 1.46, "N34–C35": 1.46, "Mo1–N43": 2.18, "C39–N43": 1.46, "N43–C44": 1.47}, "bader_charge_e": -1.5, "bader_charges_e": {"Mo1": 1.23, "C2": 0.02, "C6": 0.33, "C7": 0.01, "C11": 0.02, "N15": -1.11, "C16": 0.02, "C20": 0.35, "C21": -0.23, "C25": 0.02, "N29": -1.11, "C30": 0.29, "N34": -1.11, "C35": 0.28, "C39": 0.27, "N43": -1.1, "C44": 0.27}, "work_function_eV": {"the_layer_alone": 5.67, "with_it": 4.47}, "wavenumbers_cm-1": "980i 74 81 95 97 103 120 136 139 150 156 168 176 179 194 202 204 208 211 227 237 245 255 257 260 276 282 287 294 306 313 318 319 325 334 368 403 409 412 421 431 488 494 506 511 515 541 548 557 603 716 769 782 870 882 886 889 894 926 930 932 942 953 993 997 998 998 1008 1036 1048 1059 1086 1097 1114 1118 1121 1131 1147 1167 1169 1173 1174 1189 1325 1331 1336 1345 1348 1357 1364 1367 1375 1382 1385 1386 1392 1399 1407 1408 1417 1420 1426 1432 1433 1436 1438 1448 1454 1460 1468 1481 1562 2773 2785 2845 2858 2865 2879 2903 2910 2914 2919 2921 2930 2937 2946 2949 2953 2964 2976 2988 2994 2994 2999 3003 3004 3013 3044 3045 3072 3080", "to_the_nearest_spectators_Å": ["H47–C(l) 2.39", "H24–C(l) 2.41", "H33–C(l) 2.42"], "structure_Å": "Mo1 0.00 0.00 2.06; C2 -2.25 3.27 3.64; H3 -3.01 3.61 4.36; H4 -2.51 3.69 2.66; H5 -1.29 3.70 3.96; C6 -2.25 1.72 3.57; C7 -1.40 1.12 4.70; H8 -1.48 0.02 4.72; H9 -1.73 1.50 5.68; H10 -0.33 1.39 4.59; C11 -3.72 1.33 3.77; H12 -3.91 0.25 3.79; H13 -4.35 1.78 2.99; H14 -4.06 1.73 4.74; N15 -1.68 1.23 2.27; C16 3.92 -1.33 3.19; H17 3.88 -0.40 3.76; H18 4.39 -1.07 2.21; H19 4.61 -2.02 3.69; C20 2.54 -1.98 3.03; C21 2.73 -3.41 2.46; H22 1.81 -4.01 2.52; H23 3.48 -3.95 3.05; H24 3.86 -3.22 1.37; C25 1.93 -2.05 4.45; H26 2.60 -2.58 5.13; H27 0.96 -2.57 4.45; H28 1.77 -1.03 4.84; N29 1.66 -1.20 2.13; C30 0.72 3.07 2.56; H31 0.65 3.12 3.67; H32 -0.30 3.24 2.17; H33 1.39 3.89 2.27; N34 1.23 1.78 2.10; C35 2.61 1.70 2.59; H36 2.65 1.56 3.69; H37 3.15 2.65 2.39; H38 3.14 0.84 2.15; C39 -0.83 -3.07 2.49; H40 0.20 -3.25 2.10; H41 -1.52 -3.87 2.14; H42 -0.77 -3.21 3.59; N43 -1.30 -1.75 2.11; C44 -2.66 -1.62 2.63; H45 -2.68 -1.63 3.74; H46 -3.11 -0.67 2.30; H47 -3.29 -2.47 2.32; Mo(s) -1.85 1.33 0.32; Mo(s) -1.06 -1.26 -0.04; Mo(s) 0.85 1.41 -0.03; Mo(s) 1.66 -1.16 0.16; Mo(s) 2.63 -3.71 0.09; Mo(s) 5.32 -3.75 -0.01; C(l) -4.65 -4.32 1.64; C(l) 6.08 -4.03 1.84; C(l) 2.64 5.85 1.60"}}, "doubts": ["The barrier to getting through the layer from the gas has no estimate here, and may be what limits this step."], "run_times": ["a search for a fragment's layers with the learned potential PET-MAD (166 atoms): 9,360 s on 16 vCPUs (AMD EPYC).", "anneals by molecular dynamics, and relaxations with a learned potential, and not DFT (116 atoms): 78 s on one shared H100.", "relaxations with a learned potential, and not DFT (116 atoms): 2 s on one shared H100.", "rev-vdW-DF2 relaxation of a slab in our DFT code, 4 runs (116 atoms): 185 to 273 s each on 16 vCPUs (AMD EPYC, Intel Xeon).", "rev-vdW-DF2 single point on a slab in our DFT code, with a search for lower electronic states, 3 runs (116 atoms): 101 to 1,274 s each on 16 vCPUs (AMD EPYC, Intel Xeon).", "a search for a fragment's poses with the learned potential PET-MAD (147 atoms): 1,526 s on 16 vCPUs (AMD EPYC).", "a search for a step's saddles with the learned potential PET-MAD, 2 runs (147 to 163 atoms): 1,020 to 2,096 s each on 16 vCPUs (AMD EPYC).", "a search for a fragment's poses among spectators with the learned potential PET-MAD (163 atoms): 2,285 s on 16 vCPUs (AMD EPYC).", "rev-vdW-DF2 search for a saddle and its ends in our DFT code, with the learned potential PET-MAD choosing the steps (163 atoms): 6,015 s on 16 vCPUs (Intel Xeon).", "r²SCAN+rVV10 single point on a slab in our DFT code, with a search for lower electronic states, 2 runs (116 to 163 atoms): 425 to 432 s each on 16 vCPUs (Intel Xeon).", "optB88-vdW single point on a slab in our DFT code, with a search for lower electronic states, 2 runs (116 to 163 atoms): 117 to 133 s each on 16 vCPUs (AMD EPYC).", "RPBE single point on a slab in our DFT code, with a search for lower electronic states, 2 runs (116 to 163 atoms): 134 to 154 s each on 16 vCPUs (Intel Xeon).", "a run of our DFT code that needed more memory (163 atoms): 656 s on 16 vCPUs (Intel Xeon).", "rev-vdW-DF2 single point on a slab in our DFT code, with a search for lower electronic states (163 atoms): 315 s on 32 vCPUs (AMD EPYC).", "rev-vdW-DF2 force constants of an adsorbate by finite differences in our DFT code, 8 runs (163 atoms): 1,338 to 3,201 s each on 16 vCPUs (AMD EPYC, Intel Xeon)."]}